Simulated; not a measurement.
{"step": "C2* → 2 C*", "face": "CoSi(100)", "about": "Part of a network of reactions for the thermal atomic layer deposition of CoSi on itself. The slab was cut from the crystal at rev-vdW-DF2's lattice (a = 4.419 Å), and is 7.5 Å thick, with its lowest 50% of atoms held and Co and Si outermost. In rev-vdW-DF2 it had the lowest surface energy, by only 1 to 3%, of 29 endings of 6 low-index faces that aren't polar, each in its smallest cell, at chemical potentials midway between those of the film's equilibria with its two neighbouring solids. In rev-vdW-DF2's tests of this slab with Cl, CO and an adatom, a finer k-mesh than the energies' moved an energy of adsorption by up to 0.008 eV (0.5%), a wider cell (where the site was the same) by 0.005 eV (0.3%), and more held layers by 0.01 eV (0.7%), where the percentages are of those energies' mean size. The clean slab has no moment in rev-vdW-DF2, but r²SCAN+rVV10 has a magnetic state that is 20 meV an atom lower, which isn't used.", "method": "Plane-wave PAW DFT in our DFT code. rev-vdW-DF2 made the structures and vibrations, from starts that learned potentials proposed, and r²SCAN+rVV10, optB88-vdW and RPBE are single points on those structures. optB88-vdW is close kin to rev-vdW-DF2, so their agreement shows little, and RPBE has no dispersion, so it binds large fragments too weakly. A star marks what is adsorbed. Each fragment is alone in its cell on a clean face, where a film that grows is crowded and rough. Energies are electronic, with no zero-point energy unless they say so. The slab is Co48Si48, with its lowest 48 atoms held, in a cell of 1.17 nm² by 22.5 Å, with a dipole correction. Its k-mesh is 2×2 shifted for structures and 3×3 for energies, which are extrapolated from a Gaussian smearing of 0.2 eV. Each energy had a search for lower electronic states. rev-vdW-DF2's also tested for a magnet, and the other methods have spin only where it found one. Wavenumbers are with the slab held still, so by the reduced mass the stretch of a bond to one of its atoms is too low, by up to about half where that atom is much the lighter. Reactants and products are each at their lowest found, and apart, from runs that aren't among those timed here. Atoms count as bonded within 1.22 times the sum of their covalent radii plus 0.1 Å, and hollows of different stacking aren't told apart.", "search": "The learned potential PET-MAD began 18 scans and 40 guesses with the bonds half made, and refined the lowest, which it also tried at 24 other places. Another learned potential climbed from 32 copies of the lowest tops. DFT tried 3 of the lowest paths, and a lower one may exist. Moves between sites and conformers are taken to be faster than the step. One calculator jumped between all these structures, which is the likely cause of any warning on its trajectory's energy.", "known_errors": ["Against 15 barriers of small molecules on Ru, Rh, Ir and NiAl, derived from measurements (three are those of functionals that match molecular beams, one of them RPBE), the mean absolute error was 0.41 eV (46% of the mean size) in rev-vdW-DF2, 0.50 (55%) in r²SCAN+rVV10, 0.35 (39%) in optB88-vdW and 0.16 (18%) in RPBE. On average rev-vdW-DF2 put the 7 from the gas 0.56 eV (77%) too low, the 5 splittings on the surface 0.29 eV (31%) too low and the 3 recombinations 0.28 eV (22%) too high. In rev-vdW-DF2, 29 differences between them of over 0.2 eV (0.87 on average) were 58% off, and 86% had the right sign. So rev-vdW-DF2 missed our pass mark (0.2 eV and 25%, with differences under 50% off and 85% right in sign). RPBE met it. Trends between faces are barely tested. No measured case had a halogen, a precursor or a large ligand, or was on Mo or a silicide.", "No measured case had B, Si, P, a bare cluster or a C–C scission, and the error in an energy of formation grows with each atom.", "A random 162 steps were searched again on PET-MAD alone, about three times as hard and from another seed. In rev-vdW-DF2 its top was over 0.1 eV lower (about 14% of a typical barrier) in 24, and that much higher in 11. Only 10 of the lower ones were converged saddles that lead to the products, and those were at most 0.5 eV lower.", "As a test of the program alone, VASP made r²SCAN+rVV10 single points on the same structures for 1099 steps of smaller fragments without spin. Its barriers differed from our DFT code's by a mean 0.004 eV (0.6% of their mean size), and by at most 0.03."], "outcome": "The top is a saddle that was converged on DFT's forces, with a negative curvature along its mode. DFT relaxations from its two sides gave the structures before and after it. Those could stop at 0.05 eV/Å, so either may be a shelf and no true minimum.", "top_above_the_reactants_eV": {"rev-vdW-DF2": 2.15, "r²SCAN+rVV10": 2.37, "optB88-vdW": 2.1, "RPBE": 2.48, "range": "0.38 eV, 17% of their mean size (0.27 eV without RPBE)"}, "reaction_energy_eV": {"rev-vdW-DF2": 1.18, "r²SCAN+rVV10": 1.43, "optB88-vdW": 1.04, "RPBE": 1.65, "range": "0.61 eV, 46% of their mean size (0.39 eV without RPBE)", "signs": "agree"}, "rates": {"about": "By transition-state theory, at kT/h over the highest in free energy of the top and the two sides, with no tunnelling, diffusion or count of equivalent paths. Where two fragments meet, a constant is per site, and is to be multiplied by both coverages. The adsorbate's atoms vibrate harmonically on a rigid slab, with imaginary modes and those under 50 cm⁻¹ raised to that, which understates the entropy of what is loosely bound.", "°C": [200, 300, 400], "forward": {"rev-vdW-DF2_zero_point_change_to_the_top_eV": -0.05, "rev-vdW-DF2_prefactor_over_the_top_at_300_°C_per_s": "6.5e+12", "log10_rate_constant_per_s": {"rev-vdW-DF2": [-9.6, -5.7, -2.9], "r²SCAN+rVV10": [-11.9, -7.6, -4.5], "optB88-vdW": [-9.0, -5.2, -2.5], "RPBE": [-13.2, -8.6, -5.4], "range": [4.2, 3.4, 2.9], "range_without_RPBE": [2.9, 2.4, 2.0]}}, "backward": {"rev-vdW-DF2_zero_point_change_to_the_top_eV": -0.04, "rev-vdW-DF2_prefactor_over_the_top_at_300_°C_per_s": "8.2e+12", "log10_rate_constant_per_s": {"rev-vdW-DF2": [3.0, 4.8, 6.0], "r²SCAN+rVV10": [3.3, 5.0, 6.2], "optB88-vdW": [2.1, 4.0, 5.4], "RPBE": [4.4, 5.9, 7.0], "range": [2.3, 1.9, 1.6], "range_without_RPBE": [1.2, 1.0, 0.8]}}}, "in_rev-vdW-DF2": {"apart": {"C2*": "C to 2 Co and 1 Si (×2)", "C*": "C to 3 Co and 2 Si"}, "along_the_path": {"before": {"eV_against_the_top_on_the_structures_mesh": -1.86, "parting_C1–C2_Å": 1.33, "bonded": "C to 1 Co and 2 Si; C to 1 Co and 1 Si"}, "top": {"eV_against_the_top_on_the_structures_mesh": 0.0, "parting_C1–C2_Å": 2.12, "bonded": "C to 3 Co and 2 Si; C to 2 Co and 2 Si"}, "after": {"eV_against_the_top_on_the_structures_mesh": -0.41, "parting_C1–C2_Å": 2.96, "bonded": "C to 3 Co and 2 Si; C to 2 Co and 1 Si"}}, "at_the_top": {"bonds_to_the_slab_Å": {"C1–Si(s)": [1.81, 1.87], "C1–Co(s)": [1.98, 2.02, 2.06], "C2–Co(s)": [1.76, 1.82], "C2–Si(s)": [2.06, 2.19]}, "bader_charge_e": -2.74, "bader_charges_e": {"C1": -1.74, "C2": -1.0}, "work_function_eV": {"clean": 4.79, "with_it": 4.93}, "d_band_centre_of_the_bonded_atoms_when_clean_eV": -1.21, "largest_move_of_a_slab_atom_Å": 0.87, "wavenumbers_cm-1": "226i 299 445 510 676 792", "structure_Å": "C1 0.00 0.00 -0.12; C2 -1.54 -1.33 0.46; Co(s) 0.35 0.44 -2.10; Co(s) -0.41 -1.83 -0.87; Si(s) -1.72 0.58 -0.60; Si(s) 1.65 0.07 0.62; Co(s) 0.06 1.98 -0.07; Si(s) -2.02 -3.29 0.06; Co(s) -3.23 -1.07 0.01"}}, "notes_on_the_results": {"doubts": ["C* moves an atom of the slab by 0.83 Å, so it doesn't simply lie on the face as that was cut.", "The top moves an atom of the slab by 0.87 Å, so it doesn't simply lie on the face as that was cut."]}, "run_times": ["a search for a fragment's poses with the learned potential PET-MAD (98 atoms): 275 s on 16 vCPUs (AMD EPYC).", "a search for a step's saddles with the learned potential PET-MAD (98 atoms): 1,123 s on 16 vCPUs (AMD EPYC).", "rev-vdW-DF2 search for a saddle and its ends in our DFT code, with the learned potential PET-MAD choosing the steps, 2 runs (98 atoms): 658 to 849 s each on 16 vCPUs (AMD EPYC).", "rev-vdW-DF2 relaxation of a slab in our DFT code (96 atoms): 26 s on 16 vCPUs (AMD EPYC).", "rev-vdW-DF2 single point on a slab in our DFT code, with a search for lower electronic states, 3 runs (96 to 98 atoms): 20 to 611 s each on 16 vCPUs (AMD EPYC).", "r²SCAN+rVV10 single point on a slab in our DFT code, with a search for lower electronic states, 2 runs (96 to 98 atoms): 140 to 222 s each on 16 vCPUs (AMD EPYC).", "optB88-vdW single point on a slab in our DFT code, with a search for lower electronic states, 2 runs (96 to 98 atoms): 38 to 79 s each on 16 vCPUs (AMD EPYC).", "RPBE single point on a slab in our DFT code, with a search for lower electronic states, 2 runs (96 to 98 atoms): 33 to 59 s each on 16 vCPUs (AMD EPYC).", "searches for saddles and their ends with a learned potential, and not DFT (98 atoms): 22 s on one shared H100.", "rev-vdW-DF2 force constants of an adsorbate by finite differences in our DFT code (98 atoms): 255 s on 16 vCPUs (AMD EPYC)."]}